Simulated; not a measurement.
{"formula": "Cs3AgMn2Br8", "space_group": "P-3m1", "property": "magnetic ground state among collinear orders", "method": {"name": "r²SCAN+U+rVV10 (U = 1.7 eV on Mn)", "program": "dft", "known_error": "On oxides and halides with a U in our tests, it told rightly whether a magnet has a net moment or is an antiferromagnet in 158 of 184, missed measured ordered moments by 0.3 μB on average, and gave an order to 10 of 11 that really have none. Its competing phases and elements may have used any of our builds. Put on one zero, their energies agreed within 0.13 meV per atom in nine of ten, but about one magnetic run in fifty ended in another state."}, "notes": ["The moments are spins alone, and a site's is that within a sphere whose radius is about 0.4 of its atom's shortest bond.", "In our tests on five chlorides and bromides, the gap in r²SCAN with a U was up to 1.5 eV too narrow."], "caution": "Some of these results are doubtful; see the notes after them.", "structure": {"cell": {"a": 7.633, "c": 9.996}, "sites": [["Cs", "1a", 0, 0, 0], ["Cs", "2d", "1/3", "2/3", 0.3839], ["Ag", "1b", 0, 0, 0.5], ["Mn", "2d", "1/3", "2/3", 0.7952], ["Br", "2d", "1/3", "2/3", 0.0396], ["Br", "6i", 0.1624, 0.8376, 0.6849]], "relaxed_in": "r²SCAN+U+rVV10 (U = 1.7 eV on Mn)", "starting_structure": "a calculated one from the Alexandria database"}, "values": {"magnetic_order": "antiferromagnetic", "kind_of_order_is_decided_in_this_method": true, "net_moment_μB_per_formula_unit": 0.0, "site_moments_μB": {"Mn": [4.36, -4.36]}, "list_of_orders": [{"order": "the ground state's order (spins opposed in 2/3 of the Mn–Mn pairs at 6.02 Å and 2/3 at 7.37 Å)", "energy_meV_per_magnetic_atom": -2.5}, {"order": "spins opposed in 1/3 of the Mn–Mn pairs at 6.02 Å and 2/3 at 7.37 Å", "energy_meV_per_magnetic_atom": -2.4}, {"order": "spins opposed in 2/3 of the Mn–Mn pairs at 6.02 Å and 1/3 at 7.37 Å", "energy_meV_per_magnetic_atom": -1.9}, {"order": "spins opposed in 1/3 of the Mn–Mn pairs at 6.02 Å and 1/3 at 7.37 Å", "energy_meV_per_magnetic_atom": -1.8}, {"order": "spins opposed in all of the Mn–Mn pairs at 6.02 Å and all at 7.37 Å", "energy_meV_per_magnetic_atom": -1.7}, {"order": "parallel spins", "energy_meV_per_magnetic_atom": 0}]}, "ground_state": {"method": "r²SCAN+U+rVV10", "program": "dft", "energy_above_hull_meV_per_atom": 57}, "notes_on_the_results": {"notes": ["By their coarse meshes of k-points, the list's energies can be several meV off.", "Spins are opposed in 2/3 of the Mn–Mn pairs at 6.02 Å and in 2/3 at 7.37 Å. The spins form alternating (110) layers, 3.8 Å apart. With its spins parallel, the net moment is 10.00 μB per formula unit, which counts the spin outside the spheres too.", "This is the lowest state found from eight collinear starts. The list's distances and energies, per Mn, are from rougher runs with fewer k-points, on the structure relaxed from parallel spins. With the full k-points, and relaxed only where that promised a gain, this state lies 2.5 meV per Mn below parallel spins. Relaxing this order promised next to no gain, so its structure is the one to which the parallel start relaxed. The list leaves out further states, from −1.5 up."]}}